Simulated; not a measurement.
{"formula": "La3Al2Sn3", "space_group": "Cmcm", "property": "Mössbauer parameters", "of": {"nucleus": "119Sn"}, "method": {"name": "r²SCAN", "program": "dft", "known_error": "In our tests its isomer shifts missed 27 measured ones by 0.12 mm/s on average, and its splittings were typically a quarter off, and too large for tin(II)."}, "notes": ["The parameters are for atoms at rest. Velocities are for the γ ray of 23.87 keV. The splitting has the sign of eQVzz, for the excited level's tabulated quadrupole moment Q of −132 mb (Stone, IAEA, INDC(NDS)-0833, 2021). A site's number counts its element's sites in the structure's order.", "The hyperfine field rests on the calculated magnetic order, leaves out its orbital and dipolar parts, and isn't given as a value. At Sb in Pd₂MnSb it was 15% too large (Phys. Rev. C 13, OSTI 7362589).", "The isomer shift is against CaSnO₃ or SnO₂, from the density at the nucleus by a straight line that is fitted to the measured shifts of 27 sites. How well it ranks similar crystals hasn't been tested.", "Spin–orbit coupling is left out, which can move the gradients at and beside Sn. In our tests it moved some heavy elements' by next to nothing, and Bi's in Bi₂Se₃ by over half.", "The gradients are those of the magnetic state, whose order, uneven filling of the orbitals or slight distortion can give a site a gradient or an asymmetry that the structure's symmetry forbids."], "caution": "The crystal's structure or ground state is in some doubt; see the notes after the results.", "values": {"sites": {"Sn1": {"isomer_shift_mm_per_s": 1.86, "quadrupole_splitting_mm_per_s": 0.94, "Vzz_1e21_V_per_m2": -11.4, "asymmetry": 0.12, "Vzz_axis": "along a", "contact_hyperfine_field_T": null}, "Sn2": {"isomer_shift_mm_per_s": 1.94, "quadrupole_splitting_mm_per_s": -0.57, "Vzz_1e21_V_per_m2": 6.87, "asymmetry": 0.21, "Vzz_axis": "at 60° to its shortest bond (to Al)", "contact_hyperfine_field_T": null}}, "mean_isomer_shift_mm_per_s": 1.91}, "structure": {"cell": {"a": 4.54, "b": 12.108, "c": 16.081}, "sites": [["La", "4c", 0, 0.1497, 0.25], ["La", "8f", 0, 0.4377, 0.1099], ["Al", "8f", 0, 0.2742, 0.6101], ["Sn", "4c", 0, 0.8678, 0.25], ["Sn", "8f", 0, 0.1314, 0.0421]], "relaxed_in": "r²SCAN", "starting_structure": "a calculated one from the Alexandria database"}, "ground_state": {"method": "r²SCAN", "program": "dft", "energy_above_hull_meV_per_atom": 43, "magnetic_order": "ferromagnetic", "kind_of_order_is_decided_in_this_method": false}, "notes_on_the_results": {"notes": ["At Sn1 the calculation gives a contact hyperfine field of −2.4 T, counted as positive along the crystal's net spin moment.", "At Sn2 the calculation gives a contact hyperfine field of −3.9 T, counted as positive along the crystal's net spin moment.", "By Löwdin's projections, Sn1's valence shell holds 1.30 s and 2.98 p electrons, of which the p orbital along the axis of Vzz holds 1.09 electrons, and the two across it 0.95 each on average; Sn2's valence shell holds 1.31 s and 2.83 p electrons, of which the p orbital along the axis of Vzz holds 0.92 electrons, and the two across it 0.96 each on average. These counts move charge from anions to cations, so they compare only between sites with like neighbours, and to about 0.03 electron. In our tests an imbalance of under 0.2 electron followed the gradient poorly. In a few test crystals an s electron was worth about +3.6 mm/s of shift, and a p electron −0.4.", "The remaining notes are on the crystal's structure and ground state.", "The magnetic order is undecided, since a rougher run with opposed spins, which are slight within the atomic spheres, ended near or below parallel spins and wasn't followed up. DFT often gives a metal weak moments that the real one lacks, so this one's may not be real."]}, "run_times": {"this_property": ["r²SCAN single point with electric field gradients, 2 runs (16 atoms, spin-polarised): 66 s (192 k-points) and 2.3 min (480 k-points) on 16 vCPUs (AMD EPYC).", "r²SCAN single point (16 atoms, 192 k-points, spin-polarised): 88 s on 16 vCPUs (AMD EPYC).", "Together these used 78 vCPU-minutes."]}}